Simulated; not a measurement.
{"formula": "Ca3Cu2Ni(PO4)4", "space_group": "P2_1", "property": "Bader charges", "method": {"name": "r²SCAN+U (U = 3 eV on Cu and 2.4 eV on Ni), with Bader's analysis of the density", "program": "our DFT code", "known_error": "In our tests on over 100 crystals, our DFT code's and VASP's mean charges of an element differed by 0.01 e in the median, and by about 0.3 e at most, in perchlorates, where our DFT code's match a calculation with all the electrons."}, "notes": ["Sites are numbered by element in the order of the structure's list, and are given only where an element's atoms differ by 0.05 e or more.", "A Bader charge is not an oxidation state: in a salt it's usually smaller, and in an alloy it also counts how the atoms share the space.", "Our own script averages the atoms' charges, and gives any maximum of the density on a bond between two like atoms of a non-metal or metalloid to those atoms.", "The remaining notes are on the crystal's structure and ground state.", "In our tests on ten oxides and oxychlorides of divalent Cu, the gap in r²SCAN with a U missed measured ones by 0.4 eV on average, and was from 1.0 too narrow to 0.4 too wide.", "r²SCAN+U can choose the wrong magnetic order, or give one to a crystal that really has none.", "Where Cu is beyond divalent, the gap and the moments can be false: r²SCAN with a U gave both to LaCuO₃, whose films are paramagnetic metals (Wang et al., arXiv:2504.07369, 2025)."], "caution": "The crystal's structure or ground state is in some doubt; see the notes after the results.", "structure": {"cell": {"a": 8.837, "b": 4.897, "c": 14.772, "beta": 94.29}, "sites": [["Ca", "2a", 0.2161, 0, 0.0169], ["Ca", "2a", 0.2542, 0.976, 0.7498], ["Ca", "2a", 0.2889, 0.9321, 0.4859], ["Cu", "2a", 0.0698, 0.4464, 0.3698], ["Cu", "2a", 0.2516, 0.9634, 0.252], ["Ni", "2a", 0.4177, 0.5113, 0.1273], ["P", "2a", 0.094, 0.4483, 0.1562], ["P", "2a", 0.1267, 0.463, 0.5896], ["P", "2a", 0.3731, 0.5047, 0.9064], ["P", "2a", 0.4048, 0.4804, 0.3452], ["O", "2a", -0.0019, 0.3742, 0.0711], ["O", "2a", 0.0051, 0.4193, 0.2408], ["O", "2a", 0.0384, 0.0484, 0.396], ["O", "2a", 0.143, 0.1539, 0.6092], ["O", "2a", 0.1669, 0.7362, 0.1493], ["O", "2a", 0.1604, 0.5092, 0.4886], ["O", "2a", 0.2365, 0.2539, 0.1649], ["O", "2a", 0.2444, 0.6339, 0.6433], ["O", "2a", 0.263, 0.3712, 0.837], ["O", "2a", 0.257, 0.6624, 0.3346], ["O", "2a", 0.3178, 0.4501, 0.0024], ["O", "2a", 0.3501, 0.1808, 0.3511], ["O", "2a", 0.3768, 0.8224, 0.8939], ["O", "2a", 0.4627, 0.8994, 0.0978], ["O", "2a", 0.4899, 0.5298, 0.2602], ["O", "2a", 0.4932, 0.5683, 0.4318]], "relaxed_in": "r²SCAN+U (U = 3 eV on Cu and 2.4 eV on Ni)", "starting_structure": "a calculated one from the Materials Project"}, "values": {"mean_charges_e": {"Ca": 1.68, "Cu": 1.29, "Ni": 1.39, "P": 3.87, "O": -1.53}, "charges_of_unlike_sites_e": {"O1": -1.57, "O2": -1.52, "O3": -1.52, "O4": -1.56, "O5": -1.5, "O6": -1.51, "O7": -1.48, "O8": -1.57, "O9": -1.58, "O10": -1.46, "O11": -1.54, "O12": -1.5, "O13": -1.55, "O14": -1.54, "O15": -1.54, "O16": -1.57}, "mean_basin_volumes_Å3": {"Ca": 12.2, "Cu": 10.2, "Ni": 9.3, "P": 2.8, "O": 15.0}}, "ground_state": {"method": "r²SCAN+U", "program": "our DFT code", "energy_above_hull_meV_per_atom": 0, "magnetic_order": "ferrimagnetic", "kind_of_order_is_decided_in_this_method": false}, "notes_on_the_results": {"notes": ["The remaining notes are on the crystal's structure and ground state.", "The magnetic order is undecided, since the lowest states are too close to rank with confidence.", "The gap depends on the order: in r²SCAN+U and on the same k-points, another state, with opposed spins and no net moment, has a gap that is 0.13 eV wider."]}, "run_times": {"this_property": ["Our DFT code, r²SCAN+U single point with Bader charges (52 atoms, 72 k-points, spin-polarised): 5.7 min on 16 vCPUs (AMD EPYC)."]}}